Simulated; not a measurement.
{"formula": "Y2Rh2Al3", "space_group": "C2/m", "property": "plasma frequency and Fermi velocity", "method": {"name": "r²SCAN", "program": "The DFT code and BoltzTraP2 26.3.1", "known_error": "In our tests on 28 metals, its plasma frequencies missed the measured ones by 13% in the median and were mostly too high, most of all in the magnets Fe and FeSn, at 1.7 and 2.6 times the measured."}, "notes": ["BoltzTraP2 interpolated the bands from 1102 irreducible k-points. The sums over the Fermi surface are at 300 K, without spin–orbit coupling. The plasma frequency is Drude's, unscreened. All electrons are taken to have one mean free path λ, which isn't calculated. Correlations that make electrons heavier are left out."], "values": {"plasma_frequency_eV": 3.94, "rms_fermi_velocity_1e5_m_per_s": 5.0, "resistivity_times_mean_free_path_1e-16_ohm_m2": 17.2, "lowest_plasma_frequency_eV": 3.23, "highest_plasma_frequency_eV": 4.82, "resistivity_times_mean_free_path_along_best_axis_1e-16_ohm_m2": 12.8, "resistivity_times_mean_free_path_along_worst_axis_1e-16_ohm_m2": 22.2}, "structure": {"cell": {"a": 10.157, "b": 4.115, "c": 7.049, "beta": 115.26}, "sites": [["Y", "4i", 0.3571, 0, 0.2277], ["Rh", "4i", 0.3675, 0, 0.7934], ["Al", "2a", 0, 0, 0], ["Al", "4i", 0.1426, 0, 0.4399]], "relaxed_in": "r²SCAN", "starting_structure": "a calculated one from the Alexandria database"}, "ground_state": {"method": "r²SCAN", "program": "dft", "energy_above_hull_meV_per_atom": 21, "magnetic_order": "none"}, "notes_on_the_results": {"notes": ["The plasma frequency is 4.82 eV along b, 3.59 at 18° from c and 3.23 at 18° from the normal to the bc plane, with a root mean square of 3.94. On their own k-mesh, these sums have 0.45 states per eV and atom at the Fermi level.", "The resistivity times λ is 12.8 × 10⁻¹⁶ Ω m² along b, 19.7 at 14° from [10−1] and 22.2 at 8° from [101], with a harmonic mean of 17.2."]}, "run_times": {"this_property": ["r²SCAN single point with band energies, 5 runs (7 atoms, 384 k-points): from 6 s (bands at 144 k-points) to 17 s (bands at 1,102 k-points) on 16 vCPUs (AMD EPYC), summing to 51 s.", "BoltzTraP2, band interpolation and Boltzmann transport, 3 runs (7 atoms, 5 bands): from 5 s (144 irreducible k-points) to 7 s (1,102 irreducible k-points) on 4 vCPUs (Intel Xeon), summing to 18 s.", "Together these used 15 vCPU-minutes."]}}